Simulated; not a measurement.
{"formula": "SrRh2As2", "space_group": "I4/mmm", "property": "electric field gradients and quadrupole couplings", "method": {"name": "r²SCAN", "program": "dft", "known_error": "In our tests on 74 crystals, 83 quadrupole couplings of various elements lay typically 10% from the measured ones, and within 25% four times in five, though small ones can be far off."}, "notes": ["The gradients are for atoms at rest. Vzz is the tensor's principal value of largest size. A coupling is the size of eQVzz/h, for the isotope's tabulated quadrupole moment Q (Stone, IAEA, INDC(NDS)-0833, 2021).", "The remaining notes are on the crystal's structure and ground state.", "A real form can lie above another if it is made at high pressure or temperature. DFT can also misrank two forms, as r²SCAN puts rutile above anatase, and hcp Co above bcc."], "caution": "Some of these results are doubtful; see the notes after them.", "values": {"sites": {"Sr": {"Vzz_1e21_V_per_m2": -2.17, "asymmetry": 0.0, "isotope": "87Sr", "quadrupole_coupling_size_MHz": 16.0, "highest_NQR_line_MHz": 2.67}, "Rh": {"Vzz_1e21_V_per_m2": 0.67, "asymmetry": 0.0}, "As": {"Vzz_1e21_V_per_m2": -2.41, "asymmetry": 0.0, "Vzz_axis": "along c", "isotope": "75As", "quadrupole_coupling_size_MHz": 18.1, "highest_NQR_line_MHz": 9.07}}}, "structure": {"cell": {"a": 4.057, "c": 12.102}, "sites": [["Sr", "2a", 0, 0, 0], ["Rh", "4d", 0, 0.5, 0.25], ["As", "4e", 0, 0, 0.3631]], "relaxed_in": "r²SCAN", "starting_structure": "a calculated one from the Materials Project"}, "ground_state": {"method": "r²SCAN", "program": "dft", "energy_above_hull_meV_per_atom": 8, "magnetic_order": "none"}, "notes_on_the_results": {"notes": ["By Löwdin's projections, As's p orbital along the axis of Vzz holds 1.19 electrons, and the two across it 1.19 each on average. These counts move charge from anions to cations, so they compare only between sites with like neighbours, and to about 0.03 electron. So small an imbalance says little about the gradient.", "At Sr and Rh, a coarser mesh of k-points may change the gradient by up to a quarter, or by 0.04 × 10²¹ V/m² where it is small.", "The remaining notes are on the crystal's structure and ground state.", "The crystal lies 8 meV per atom above another structure of this formula, one from our own calculations in space group P2_1/c."]}, "run_times": {"this_property": ["r²SCAN single point with electric field gradients, 2 runs (5 atoms): 17 s (4,000 k-points) and 17 s (1,944 k-points) on 4 vCPUs.", "r²SCAN single point (5 atoms, 864 k-points): 8 s on 4 vCPUs (AMD EPYC).", "Together these used 2.8 vCPU-minutes."]}}